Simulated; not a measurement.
{"formula": "Ti2CuZn", "space_group": "P4/mmm", "property": "optical response and colour of a metal", "method": {"name": "r²SCAN", "program": "dft", "known_error": "In our tests on 21 metals, its reflectance near 633 nm missed the measured one by 4 percentage points in the median, but by 19 to 28 in copper, TiN and AuAl₂, and in an earlier test by 38 in VN."}, "notes": ["The spectrum is that of independent particles, without local fields or spin–orbit coupling. The free electrons' damping isn't calculated, but taken as 0.1 eV. The transitions between bands are smeared by 0.1 eV, and their lifetimes, which would smooth peaks and dips, are left out.", "A reflectance is a flat surface's at normal incidence, and the colour is that of its mirror reflection in daylight. They and ε are means over polarisations. The film is free-standing and has that mean ε, and the sunlight is AM1.5G. The sphere is far smaller than the wavelength, and a value for a range is a mean over photon energy. The dip is the lowest clear local minimum from 390 to 750 nm, and its place is only rough.", "r²SCAN puts the filled d bands of Cu too high, so any transitions from them begin too low, in a true metal by some tenths of an eV. These are the figures of the magnetic order that is given, and can change much with that order. The plasma energy and colour can be far off if the moments are false.", "The lowest plasmon is taken as the first energy at which ε₁ rises through zero with an ε₂ under 2, or under 5 if that zero is sharp. The strongest peak of energy loss can lie far higher. Over 8 eV ε₁ often grazes zero, so the plasmon can be many eV wide, and another zero could have counted. Its energy hasn't been tested against measurement.", "The remaining notes are on the crystal's structure and ground state.", "r²SCAN can give a metal moments that are too large, or that the real one lacks, and can choose the wrong order."], "values": {"unscreened_plasma_energy_of_free_electrons_eV": 5.29, "least_unscreened_plasma_energy_over_polarisations_eV": 5.0, "polarisation_of_plasmon_and_onset": "none, as they are those of the mean ε", "lowest_plasmon_eV": 14.91, "interband_onset_eV": null, "reflectance_percent": {"450 nm": 48, "550 nm": 49, "633 nm": 46, "650 nm": 46}, "permittivity_at_633_nm": {"ε1": 1.8, "ε2": 14}, "dip_in_reflectance": {"wavelength_nm": 640, "reflectance_percent": 46}, "interband_ε2": {"0.5 eV": 52, "0.75 eV": 31, "1 eV": 22, "1.25 eV": 15, "1.5 eV": 14, "2 eV": 14, "3 eV": 13, "5 eV": 7.1}, "colour_CIELAB": {"L*": 75, "a*": -3, "b*": -1, "C*": 3}, "sunlight_absorbed_by_an_opaque_piece_percent": 42, "daylight_through_a_10_nm_film_percent": 28, "width_of_hyperbolic_range_eV": 0.0, "absorption_of_a_small_sphere_in_water_um2_per_um3": {"400 to 700 nm": 17, "700 to 1350 nm": 7.9}, "mean_interband_ε2_from_800_to_2500_nm": 24}, "structure": {"cell": {"a": 3.956, "c": 3.781}, "sites": [["Ti", "2e", 0, 0.5, 0.5], ["Cu", "1a", 0, 0, 0], ["Zn", "1c", 0.5, 0.5, 0]], "relaxed_in": "r²SCAN", "starting_structure": "a calculated one from the Alexandria database"}, "ground_state": {"method": "r²SCAN", "program": "dft", "energy_above_hull_meV_per_atom": 41, "magnetic_order": "ferromagnetic"}, "notes_on_the_results": {"notes": ["The free electrons' plasma energy is 5.29 eV (5.4 across c and 5.0 along c). The mean ε₁ first rises through zero at 1.80 eV, but with an ε₂ of 13 that is too damped to count as a plasmon. The lowest zero that is sharp, or has little loss, is the plasmon at 14.91 eV.", "Up to 8 eV, the mean ε₂ of the transitions between bands has local peaks of 17 at 2.4 eV and 9.3 at 6.7 eV. It is already over 1 at 0.3 eV, the lowest energy that is looked at, so no onset is given. A clear window, in which it stays under 1 just above the plasmon, is looked for only where the plasmon lies under 5 eV.", "At 633 nm, depending on the polarisation, it reflects 45% across c and 48% along c, a contrast of 3 points.", "The absorption of a small sphere of it in water has no strong, clear peak between 0.5 and 5 eV, but rises to 53 μm² per μm³ by 5 eV. The sphere's plasmon needs ε₁ near −3.5 and a small ε₂.", "From 5.89 eV to 7.14 eV, ε₁ is negative for one polarisation and positive for another, and that is the widest of several such stretches. But to count as hyperbolic it has to be larger in size than ε₂ in both, and no such range is 0.05 eV wide. Within that stretch it comes nearest at 6.68 eV, where ε is −1.8 + 10i across c and 1.2 + 7.4i along c."]}, "run_times": {"this_property": ["r²SCAN single point with independent-particle optics (4 atoms, 3,456 k-points, 59 bands, k·p interpolation between the k-points, spin-polarised): 2.0 min on 4 vCPUs (AMD EPYC)."]}}